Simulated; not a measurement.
{"formula": "CaRhIn", "space_group": "Pnma", "property": "Bader charges", "method": {"name": "r²SCAN, with Bader's analysis of the density", "program": "our DFT code", "known_error": "In our tests on over 100 crystals, our DFT code's and VASP's mean charges of an element differed by 0.01 e in the median, and by about 0.3 e at most, in perchlorates, where our DFT code's match a calculation with all the electrons."}, "notes": ["A Bader charge is not an oxidation state: in a salt it's usually smaller, and in an alloy it also counts how the atoms share the space.", "Our own script averages the atoms' charges, and gives any maximum of the density on a bond between two like atoms of a non-metal or metalloid to those atoms.", "Electrons between the atoms, as in an electride, count as an atom's unless the density has a maximum there."], "structure": {"cell": {"a": 7.303, "b": 4.339, "c": 8.254}, "sites": [["Ca", "4c", 0.0246, 0.25, 0.1766], ["Rh", "4c", 0.2786, 0.25, 0.8772], ["In", "4c", 0.1507, 0.25, 0.5669]], "relaxed_in": "r²SCAN", "starting_structure": "a calculated one from the Materials Project"}, "values": {"mean_charges_e": {"Ca": 1.35, "Rh": -1.38, "In": 0.03}, "mean_basin_volumes_Å3": {"Ca": 14.1, "Rh": 28.0, "In": 23.3}}, "ground_state": {"method": "r²SCAN", "program": "our DFT code", "energy_above_hull_meV_per_atom": 0, "magnetic_order": "none"}, "run_times": {"this_property": ["Our DFT code, r²SCAN single point with Bader charges (12 atoms, 360 k-points): 14 s on 16 vCPUs (AMD EPYC)."]}}